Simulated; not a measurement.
{"formula": "SrCaGeS4", "space_group": "P2_1/m", "property": "lattice thermal conductivity", "of": {"temperature_K": 300}, "method": {"name": "harmonic phonons by finite displacements in r²SCAN", "program": "Our DFT code for the forces and phonopy 4.13 for the interpolation, with our own scripts for the force constants and sums", "known_error": "In our tests of r²SCAN, 11 of 136 crystals with a measured structure had an imaginary mode, and in 7 crystals whose lowest mode was at 20i to 73i cm⁻¹, VASP's lay within 9 cm⁻¹ of it."}, "notes": ["The remaining notes are on the crystal's structure and ground state.", "The gap in r²SCAN is typically 20 to 30% too narrow, by our tests."], "caution": "Some of these results are doubtful; see the notes after them.", "structure": {"cell": {"a": 6.623, "b": 6.696, "c": 8.032, "beta": 107.45}, "sites": [["Sr", "2e", 0.2447, 0.25, 0.4373], ["Ca", "2e", 0.2737, 0.25, 0.9451], ["Ge", "2e", 0.7328, 0.25, 0.8132], ["S", "2e", 0.9242, 0.25, 0.6311], ["S", "2e", 0.9263, 0.25, 0.0863], ["S", "4f", 0.4924, 0.0026, 0.2426]], "relaxed_in": "r²SCAN", "starting_structure": "a calculated one from the Alexandria database"}, "values": {"conductivity_W_per_m_K": null}, "ground_state": {"method": "r²SCAN", "program": "our DFT code", "energy_above_hull_meV_per_atom": 26, "magnetic_order": "none"}, "notes_on_the_results": {"notes": ["No conductivity was calculated, since the Boltzmann equation needs every phonon to be real.", "There are imaginary modes at 4 of the 8 wavevectors that were calculated. The lowest calculated mode is 72i cm⁻¹ at Γ. It has 72% of its kinetic energy on S and 20% on Ca, and moves the atoms mostly along b. S moves furthest. So the crystal would distort at 0 K, unless zero-point motion prevents it. Heat can make such a structure stable, which harmonic phonons can't show."]}, "run_times": {"this_property": ["Our DFT code, r²SCAN single point, 27 runs (14 atoms, 48 k-points): 16 to 32 s each on 4 vCPUs, summing to 11 min.", "Our DFT code, r²SCAN single point, 83 runs (28 atoms, 24 k-points): 11 to 22 s each on 16 vCPUs (AMD EPYC), summing to 22 min.", "Our DFT code, r²SCAN DFPT permittivity and Born charges with their ground state (14 atoms, 48 k-points, further k-points of its own for the field's response): 28 s on 16 vCPUs (AMD EPYC).", "phonopy, phonon spectrum and thermal properties from given force constants (14 atoms): 3 s on 4 vCPUs (AMD EPYC).", "phonopy, phonon density of states from given force constants (14 atoms): 2 s on 4 vCPUs (AMD EPYC).", "Together these used 6.6 vCPU-hours."]}}